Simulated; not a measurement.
{"material": "amorphous Sc₀.₉Ga₀.₁O₁.₅ on GaN", "family": "amorphous insulators on GaN and silicon carbide", "design": {"channel": "GaN", "host": "Sc", "guest": "Ga", "share": 0.1, "nitrogen": 0}, "what": "one cell of amorphous Sc₀.₉Ga₀.₁O₁.₅", "formula": "Ga4Sc38O63", "method": "Quenched from the melt with the learned potential PET-MAD, which also gave the vibrations, and relaxed with its cell in r²SCAN (our DFT code). The gap with vibrations is from one snapshot, so its difference from the gap at rest is noisy. A gap is at Γ. It passes over one filled level for every 20 anions, and up to as many empty ones that are spread over fewer than ten atoms. Our DFT code is version 0.2.0, and VASP is version 6.6.1, in our patched build r10. PET-MAD gives forces in two ways, as the gradient of its energy and by a quicker direct prediction, which needn't agree with it. This cell was quenched with the gradient, and the glasses in the method's own check against measurements with the direct forces. The optical permittivity is from r²SCAN in VASP.", "check_against_measurements": {"summary": "Barriers for holes were compared with 18 photoemission values from three groups, mostly of simple oxides on GaN. A change of insulator within one group's values was 0.63 eV off, against 1.03 eV for predicting no change, but among the metal oxides alone it was hardly better than predicting no change. Barriers for electrons failed the same check (1.6 eV off, no better than no change), and oxynitrides, the interface's own dipole and the other properties are unchecked.", "properties": {"barrier for holes": {"bar": "missed, with an error in a change of 0.63 eV, where 0.5 was allowed and predicting no change gives 1.03", "least_change_taken_as_resolved": "0.65 eV"}}, "failed": {"barrier for electrons": "an error in a change of 1.63 eV, against a bar of 0.50 and 1.60 for predicting no change"}}, "known_limit": "Against 12 measured cases on GaN and SiC, ten of this method's conduction edges were within about 0.8 eV, as often high as low. MgO's was about 3 eV too low, and that of an oxide of Al and Ti 1.5 eV too high. So a change in the barrier for electrons between insulators was no better than predicting none.", "caveats": ["By our own rule, a cell is partly crystallised if its cations' strongest Bragg peak is over half a perfect crystal's. Glassy ones have 0.15 to 0.4 of it, and some lie between.", "The hybrid's gaps of these glasses can miss those of real films by about 2 eV either way. Silica's is 9.9 eV against a measured 8.9 (Afanas'ev and Stesmans, 2000), and MgO's barriers on GaN are 2.3 eV for holes and 0.1 for electrons, against a measured 1.2 and 2.8 (Supardan and colleagues, 2019)."], "quench_ps": 14.1, "partly_crystallised": false, "density_g_cm3": 3.757, "optical_permittivity_zz": 4.074, "gap_ev": {"r2scan": 4.289, "hse06": 5.418, "dielectric_dependent_pbe0": 6.127, "dielectric_dependent_pbe0_with_vibrations": 5.976}, "cations": {"Ga": {"anions_around": 4.5, "median_bond_angstrom": 1.88}, "Sc": {"anions_around": 5.789, "median_bond_angstrom": 2.099}}, "largest_force_left_ev_angstrom": 0.035, "structure_from_learned_potential": {"lattice_angstrom": [[10.943, 0.0, 0.0], [0.0, 10.943, 0.0], [0.0, 0.0, 10.943]], "sites_fractional": [["O", 0.3952, 0.6618, 0.3109], ["Sc", 0.2296, 0.6034, 0.5997], ["Sc", 0.1034, 0.2068, 0.2372], ["Sc", 0.7895, 0.8315, 0.7499], ["Sc", 0.7166, 0.1006, 0.6326], ["O", 0.1086, 0.26, 0.6637], ["O", 0.2048, 0.8477, 0.2712], ["Sc", 0.8151, 0.1705, 0.3853], ["O", 0.8113, 0.0186, 0.7768], ["O", 0.0635, 0.6224, 0.3036], ["Sc", 0.9691, 0.1302, 0.8021], ["O", 0.7337, 0.2814, 0.2531], ["O", 0.6157, 0.7045, 0.0046], ["Sc", 0.2295, 0.6619, 0.2241], ["O", 0.2106, 0.5486, 0.7674], ["O", 0.895, 0.3408, 0.4327], ["O", 0.0497, 0.9884, 0.7147], ["O", 0.4755, 0.1152, 0.2277], ["O", 0.0704, 0.5027, 0.5327], ["Sc", 0.0423, 0.9326, 0.2808], ["O", 0.8775, 0.1486, 0.9629], ["O", 0.7162, 0.7722, 0.2321], ["Sc", 0.324, 0.371, 0.3805], ["O", 0.682, 0.043, 0.362], ["O", 0.1127, 0.6262, 0.0402], ["O", 0.0049, 0.3513, 0.1856], ["O", 0.2492, 0.455, 0.2347], ["Sc", 0.0311, 0.4466, 0.3514], ["O", 0.3749, 0.2321, 0.5264], ["O", 0.8474, 0.4031, 0.0243], ["O", 0.6188, 0.5148, 0.4918], ["Sc", 0.5366, 0.6128, 0.8533], ["Sc", 0.1897, 0.3647, 0.805], ["Sc", 0.1985, 0.9694, 0.8167], ["O", 0.8623, 0.625, 0.0843], ["O", 0.3528, 0.6222, 0.0857], ["O", 0.3555, 0.255, 0.8174], ["O", 0.6641, 0.4799, 0.9095], ["Sc", 0.2859, 0.1771, 0.9882], ["O", 0.2902, 0.007, 0.6533], ["Sc", 0.5124, 0.1181, 0.4148], ["Sc", 0.5205, 0.354, 0.5587], ["O", 0.6321, 0.5149, 0.1979], ["O", 0.4468, 0.8539, 0.1322], ["O", 0.7309, 0.9086, 0.5838], ["O", 0.8528, 0.5663, 0.3799], ["Sc", 0.0277, 0.4605, 0.0289], ["Ga", 0.6855, 0.5482, 0.645], ["O", 0.4114, 0.7495, 0.8569], ["Sc", 0.7031, 0.094, 0.91], ["Sc", 0.9549, 0.3576, 0.6049], ["Sc", 0.8239, 0.3903, 0.8376], ["O", 0.5356, 0.042, 0.5848], ["O", 0.1594, 0.8158, 0.9071], ["Sc", 0.7211, 0.8733, 0.3942], ["Sc", 0.7184, 0.438, 0.355], ["O", 0.3774, 0.9852, 0.4028], ["Sc", 0.496, 0.8854, 0.954], ["O", 0.008, 0.4062, 0.8494], ["O", 0.368, 0.0241, 0.9141], ["Sc", 0.2672, 0.6564, 0.9132], ["Sc", 0.9728, 0.6646, 0.5081], ["O", 0.221, 0.0997, 0.1537], ["O", 0.9134, 0.7673, 0.6393], ["O", 0.1581, 0.2771, 0.3959], ["Sc", 0.4728, 0.6376, 0.4652], ["Sc", 0.5236, 0.6947, 0.1775], ["O", 0.4054, 0.4941, 0.9071], ["O", 0.3743, 0.7443, 0.5804], ["Ga", 0.0211, 0.7669, 0.9915], ["O", 0.5007, 0.3376, 0.3495], ["O", 0.556, 0.4529, 0.7129], ["Sc", 0.842, 0.244, 0.1081], ["Sc", 0.7652, 0.8152, 0.0554], ["Sc", 0.4448, 0.0928, 0.7418], ["Ga", 0.7268, 0.5284, 0.0594], ["Sc", 0.9679, 0.9376, 0.5631], ["Sc", 0.5561, 0.2642, 0.1781], ["O", 0.8489, 0.2533, 0.7217], ["O", 0.6551, 0.2397, 0.0198], ["O", 0.5981, 0.1956, 0.7794], ["Sc", 0.2618, 0.8804, 0.4951], ["Sc", 0.894, 0.6913, 0.2496], ["O", 0.4218, 0.3087, 0.0594], ["O", 0.1939, 0.3676, 0.9967], ["Sc", 0.2045, 0.153, 0.5476], ["O", 0.9504, 0.1085, 0.2518], ["O", 0.9196, 0.8347, 0.3908], ["O", 0.1342, 0.7491, 0.5353], ["O", 0.1161, 0.0053, 0.4546], ["Ga", 0.3285, 0.4503, 0.0722], ["O", 0.963, 0.841, 0.1378], ["O", 0.664, 0.9563, 0.0178], ["O", 0.3557, 0.4906, 0.5161], ["O", 0.1385, 0.1284, 0.8929], ["Sc", 0.5195, 0.3397, 0.8838], ["O", 0.644, 0.6986, 0.7123], ["O", 0.5808, 0.7801, 0.4526], ["Sc", 0.3507, 0.9769, 0.2239], ["Sc", 0.547, 0.8585, 0.6203], ["O", 0.8817, 0.095, 0.5341], ["O", 0.8778, 0.7929, 0.9067], ["O", 0.5689, 0.9431, 0.7911], ["O", 0.6598, 0.2445, 0.509], ["O", 0.8381, 0.4949, 0.6754]]}, "structure_after_r2scan": {"lattice_angstrom": [[10.807, 0.056, -0.085], [0.056, 10.836, -0.265], [-0.085, -0.265, 11.313]], "sites_fractional": [["O", 0.3983, 0.6797, 0.3077], ["Sc", 0.2307, 0.5984, 0.5993], ["Sc", 0.0982, 0.2045, 0.2303], ["Sc", 0.8145, 0.8301, 0.75], ["Sc", 0.719, 0.1096, 0.6384], ["O", 0.1214, 0.2738, 0.6533], ["O", 0.1982, 0.8516, 0.2504], ["Sc", 0.8123, 0.1699, 0.3871], ["O", 0.8036, 0.0197, 0.7811], ["O", 0.0644, 0.6193, 0.3013], ["Sc", 0.9591, 0.1234, 0.8181], ["O", 0.7314, 0.2752, 0.256], ["O", 0.6189, 0.6894, 0.0066], ["Sc", 0.2283, 0.6638, 0.223], ["O", 0.2176, 0.5478, 0.7636], ["O", 0.8888, 0.3424, 0.4327], ["O", 0.0351, 0.9765, 0.7219], ["O", 0.4598, 0.1282, 0.2514], ["O", 0.0688, 0.5032, 0.5264], ["Sc", 0.0374, 0.931, 0.2879], ["O", 0.8753, 0.13, 0.9762], ["O", 0.7138, 0.7715, 0.2299], ["Sc", 0.3274, 0.3694, 0.3683], ["O", 0.6803, 0.037, 0.3678], ["O", 0.114, 0.6294, 0.0422], ["O", 0.9987, 0.3502, 0.1831], ["O", 0.2569, 0.4553, 0.2301], ["Sc", 0.022, 0.4437, 0.3513], ["O", 0.3792, 0.2378, 0.5089], ["O", 0.8439, 0.3951, 0.0145], ["O", 0.6256, 0.523, 0.4905], ["Sc", 0.5368, 0.6033, 0.8461], ["Sc", 0.1927, 0.368, 0.8063], ["Sc", 0.1936, 0.9666, 0.8136], ["O", 0.8639, 0.616, 0.0809], ["O", 0.3536, 0.6226, 0.0875], ["O", 0.3556, 0.2517, 0.8239], ["O", 0.6602, 0.4678, 0.9037], ["Sc", 0.2801, 0.1783, 0.9882], ["O", 0.2837, 0.0156, 0.6559], ["Sc", 0.5104, 0.1055, 0.427], ["Sc", 0.5204, 0.3668, 0.5485], ["O", 0.6315, 0.511, 0.1881], ["O", 0.4459, 0.8602, 0.1273], ["O", 0.7484, 0.9163, 0.5851], ["O", 0.8534, 0.5651, 0.3677], ["Sc", 0.023, 0.4617, 0.0322], ["Ga", 0.6903, 0.5582, 0.6399], ["O", 0.4102, 0.7414, 0.86], ["Sc", 0.696, 0.0837, 0.9144], ["Sc", 0.9535, 0.351, 0.5992], ["Sc", 0.8289, 0.4007, 0.8301], ["O", 0.5353, 0.0375, 0.5942], ["O", 0.16, 0.8183, 0.9113], ["Sc", 0.7237, 0.8673, 0.3964], ["Sc", 0.7085, 0.4442, 0.3441], ["O", 0.3722, 0.9778, 0.4036], ["Sc", 0.4874, 0.8851, 0.9525], ["O", 0.0118, 0.4163, 0.8545], ["O", 0.3617, 0.0229, 0.9115], ["Sc", 0.2666, 0.6519, 0.9165], ["Sc", 0.9819, 0.669, 0.4923], ["O", 0.223, 0.1042, 0.1454], ["O", 0.923, 0.7609, 0.6294], ["O", 0.1573, 0.2768, 0.3859], ["Sc", 0.4715, 0.6422, 0.458], ["Sc", 0.5203, 0.6973, 0.1716], ["O", 0.407, 0.4895, 0.9105], ["O", 0.388, 0.7497, 0.5859], ["Ga", 0.0258, 0.7728, 0.9983], ["O", 0.5116, 0.3668, 0.3462], ["O", 0.5532, 0.4719, 0.7], ["Sc", 0.8311, 0.2465, 0.1047], ["Sc", 0.7642, 0.8104, 0.0562], ["Sc", 0.444, 0.0894, 0.749], ["Ga", 0.7197, 0.5276, 0.0516], ["Sc", 0.9628, 0.9446, 0.5615], ["Sc", 0.5515, 0.2616, 0.1873], ["O", 0.8565, 0.2517, 0.7289], ["O", 0.6486, 0.2317, 0.0297], ["O", 0.6012, 0.1947, 0.7894], ["Sc", 0.2702, 0.8852, 0.513], ["Sc", 0.8928, 0.6865, 0.243], ["O", 0.4214, 0.3051, 0.0632], ["O", 0.1935, 0.3698, 0.9959], ["Sc", 0.2077, 0.1623, 0.5359], ["O", 0.9529, 0.1027, 0.2646], ["O", 0.9196, 0.8323, 0.391], ["O", 0.1479, 0.7457, 0.5268], ["O", 0.1153, 0.0019, 0.4619], ["Ga", 0.3287, 0.4504, 0.0745], ["O", 0.9556, 0.8387, 0.1415], ["O", 0.6583, 0.9481, 0.017], ["O", 0.3549, 0.4954, 0.5035], ["O", 0.1343, 0.1296, 0.8876], ["Sc", 0.5193, 0.3305, 0.9002], ["O", 0.6601, 0.7077, 0.7214], ["O", 0.5931, 0.775, 0.464], ["Sc", 0.3439, 0.9769, 0.2256], ["Sc", 0.5625, 0.8548, 0.6282], ["O", 0.8851, 0.1108, 0.5381], ["O", 0.8806, 0.7914, 0.9119], ["O", 0.5613, 0.9441, 0.7977], ["O", 0.6526, 0.2401, 0.5143], ["O", 0.8383, 0.4895, 0.6732]]}, "run_times": ["r²SCAN and HSE06 on the channel's crystal in our DFT code (4 atoms): 11 s on 16 vCPUs (Intel Xeon).", "melt and quench of the insulator on the channel with PET-MAD, 10 runs (292 atoms): 1,080 to 1,748 s each on 16 vCPUs (AMD EPYC).", "r²SCAN relaxation of the stack in our DFT code, 10 runs (382 atoms): 403 to 910 s each on 16 vCPUs (AMD EPYC, Intel Xeon).", "melt, quench and vibrations of the glass with PET-MAD, on its energy's gradient, 6 runs (105 atoms): 3,004 to 3,501 s each on 4 vCPUs (AMD EPYC).", "r²SCAN relaxation of the glass in our DFT code, 6 runs (105 atoms): 110 to 344 s each on 16 vCPUs (AMD EPYC, Intel Xeon).", "levels of the glass in our DFT code, once with HSE06 and twice with dielectric-dependent PBE0, 6 runs (105 atoms): 232 to 474 s each on 16 vCPUs (AMD EPYC, Intel Xeon)."]}